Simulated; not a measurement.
{"formula": "Cs2NaAmCl6", "space_group": "Fm-3m", "property": "magnetic ground state among collinear orders", "method": {"name": "r²SCAN+rVV10", "program": "dft", "known_error": "On compounds of Ce, Yb and the actinides in our tests, it told rightly whether a magnet has a net moment or is an antiferromagnet in 29 of 41, and gave moments to 30 of 43 that have no magnetic order."}, "notes": ["The moments are spins alone, and a site's is that within a sphere whose radius is about 0.4 of its atom's shortest bond.", "The values with spin–orbit coupling rest on a further run, with no atom moved and the spins started along c. All the others leave it out.", "Nearly all the compounds of Am from which the hull is built are copies of like elements' compounds, so a missing competing phase is likelier than usual.", "A partly filled 5f shell has several states in r²SCAN, and a calculation can end in one that is up to 0.1 eV per atom above the lowest, with another gap and another ranking of the magnetic orders. In our tests against measurement, r²SCAN bound trivalent americium too weakly, by about 0.8 eV for each Am atom, and tetravalent by 0.4. So it can make americium divalent where it really isn't.", "The moments on americium are the spins alone, without the orbital moment. In trivalent americium, the usual kind, the orbital moment cancels the spin, so americium may really have no moment.", "r²SCAN puts the filled 5f levels of americium too high and the empty ones too low, so the real gap may be much wider than r²SCAN's, as it was by 1.5 to 2 eV in our tests of three dioxides.", "With spin–orbit coupling a gap in r²SCAN+rVV10 is usually too narrow, so it needn't be nearer the real one than the gap without."], "caution": "Some of these results are doubtful; see the notes after them.", "values": {"magnetic_order": "ferromagnetic", "kind_of_order_is_decided_in_this_method": false, "net_moment_μB_per_formula_unit": 6.0, "magnetisation_T": 0.22, "site_moments_μB": {"Am": 5.71}, "with_spin_orbit": {"sizes_of_spin_moments_μB": {"Am": 5.52}, "net_spin_moment_μB_per_formula_unit": 5.83}, "without_it_on_the_same_k_points": {"sizes_of_spin_moments_μB": {"Am": 5.71}, "net_spin_moment_μB_per_formula_unit": 6.0}, "list_of_orders_from_another_structure_or_filling": [{"order": "spins opposed in 1/3 of the Am–Am pairs at 7.58 Å", "energy_meV_per_magnetic_atom": -167}, {"order": "parallel spins", "energy_meV_per_magnetic_atom": 0}, {"order": "spins opposed in all of the Am–Am pairs at 7.58 Å", "energy_meV_per_magnetic_atom": 0.8}]}, "structure": {"cell": {"a": 10.763}, "sites": [["Cs", "8c", 0.25, 0.25, 0.25], ["Na", "4a", 0, 0, 0], ["Am", "4b", 0.5, 0.5, 0.5], ["Cl", "24e", 0.2504, 0, 0]], "relaxed_in": "r²SCAN+rVV10", "starting_structure": "a guess, made by putting other elements into another crystal's structure, with its cell estimated from like compounds, by learned potentials and a fit to DFT's volumes"}, "ground_state": {"method": "r²SCAN+rVV10", "program": "dft", "energy_above_hull_meV_per_atom": 0}, "notes_on_the_results": {"notes": ["By their coarse meshes of k-points, the list's energies can be several meV off.", "The runs in the list of orders had another structure, spin state or filling of the orbitals than the ground state, so their energies don't measure the coupling of its spins.", "The magnetic order is undecided, since the lowest states are too close to rank with confidence. One of them has opposed spins and no net moment, and the values are for another.", "This is the lowest state found from ten collinear starts. The list's distances and energies, per Am, are from rougher runs with fewer k-points, on one structure close to the final one. With the two compared states relaxed and with the full k-points, the best other state lies 0.2 meV per Am higher. In the list, the states at 0 and +0.8 are metals.", "Parallel spins gain 255 meV per Am on leaving the crystal's symmetry, under which the electrons share a degenerate level's orbitals equally. That comes from filling some of those orbitals rather than others, together with the distortion, and mostly from the filling if the atoms hardly move.", "Spin–orbit coupling, which the search of orders leaves out, splits an f shell's levels by itself, so the real crystal may gain nothing by distorting.", "A distortion to a lower symmetry strains the crystal by up to 0.9% and shifts atoms by up to 0.02 Å, which is averaged out in the structure that is given."]}}